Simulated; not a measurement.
{"formula": "Cr3C", "space_group": "Pnma", "property": "relaxed structure and formation energy", "method": {"name": "r²SCAN", "program": "dft", "known_error": "On magnetic metals in our tests, it missed measured formation enthalpies by 0.08 eV per atom and volumes by 2% on average. Its competing phases and elements may have used any of our builds. Put on one zero, their energies agreed within 0.13 meV per atom in nine of ten, but about one magnetic run in fifty ended in another state."}, "notes": ["A learned potential took the relaxation's first steps, and DFT finished it. No distortion of lower symmetry was looked for, except any that an order of spins or orbitals brings, so the crystal may be unstable against one.", "The hull is built from a list of measured and predicted phases of these elements, in the same method. Most of those were relaxed by a learned potential and then loosely by DFT, which in a few left the potential's cell as it was.", "In our tests the cohesive energies of 22 transition metals missed by 0.4 eV per atom on average, and a compound carries its elements' errors in proportion.", "The states at the Fermi level are averaged over about 0.1 eV.", "A label such as Cr1 counts that element's sites, in the structure's order.", "Our list of phases has no other structure of this formula, so none was compared.", "r²SCAN puts the magnetic metals Cr, Fe and Co too low in energy beside many of their compounds, so one that has been made can seem unstable, most of all where that element is among its competing phases. In our tests, the formation energies of CoSb, Co₂P, Zr₂Co, HfCo₂, FeGe, FeSi and Cr₃Si lay about 0.1 to 0.2 eV per atom above measured ones, but those of Pt's alloys with Cr or Fe (CrPt₃, FePt, FePt₃ and Fe₃Pt) lay about as far below.", "r²SCAN can give a metal moments that are too large, or that the real one lacks, and can choose the wrong order."], "structure": {"cell": {"a": 5.195, "b": 6.581, "c": 4.56}, "sites": [["Cr", "4c", 0.0272, 0.25, 0.1538], ["Cr", "8d", 0.1764, 0.0571, 0.6594], ["C", "4c", 0.3744, 0.25, 0.9326]], "relaxed_in": "r²SCAN", "before_relaxation": {"source": "a calculated one from the Materials Project", "space_group": "Pnma", "cell": {"a": 5.19, "b": 6.592, "c": 4.475}, "sites": [["Cr", "4c", 0.026, 0.25, 0.1555], ["Cr", "8d", 0.174, 0.0566, 0.6608], ["C", "4c", 0.3734, 0.25, 0.9294]]}}, "values": {"formation_energy_eV_per_atom": 0.11, "energy_above_hull_meV_per_atom": 113, "cohesive_energy_eV_per_atom": 4.41, "band_gap_eV": 0.0, "states_at_fermi_level_per_eV_per_atom": 0.6, "unenhanced_sommerfeld_coefficient_mJ_per_K2_per_mol_of_atoms": 1.42, "density_g_per_cm3": 7.16, "volume_Å3_per_atom": 9.74, "magnetic_order": "ferrimagnetic", "kind_of_order_is_decided_in_this_method": true, "net_moment_μB_per_formula_unit": 0.03, "dimensions_of_bonding": 3, "is_polar": false, "nearest_neighbours_Å": {"Cr–C": 2.05}, "neighbours": {"Cr1": "2 C at 2.05 and 2.07 Å (142° apart) and 12 Cr at 2.43 to 2.74 Å [1 more C at 2.79 Å]", "Cr2": "3 C (1 at 2.05, 1 at 2.06 and 1 at 2.29 Å) and 11 Cr at 2.43 to 2.74 Å", "C": "8 Cr at 2.05 to 2.29 Å"}, "lowest_mixture_of_other_formulas": [{"formula": "Cr3C2", "space_group": "Pnma", "share_of_atoms": 0.625, "formation_energy_eV_per_atom": -0.004, "structure_is_from": "the Materials Project"}, {"formula": "Cr", "share_of_atoms": 0.375}], "energy_above_that_mixture_meV_per_atom": 113}, "notes_on_the_results": {"notes": ["Through its 2 C, Cr1 shares corners with 14 Cr (Cr–C–Cr 68 to 140°). Through its 3 C, Cr2 shares edges with 2 Cr, and corners with 17 Cr (Cr–C–Cr 68 to 140°).", "The formation energy is relative to antiferromagnetic bcc Cr and graphite.", "The relaxed crystal is itself among the listed phases, one from the Materials Project, and the Materials Project or the COD lists a sample in its space group."]}, "run_times": {"relaxation_and_ground_state": ["r²SCAN single point, 2 runs (16 atoms, 72 k-points, spin-polarised): 33 to 71 s each on 4 vCPUs.", "r²SCAN single point, 55 runs (16 atoms, spin-polarised, light settings): from 38 s to 11 min (both of those: 300 k-points) on 16 vCPUs, summing to 3.5 h.", "r²SCAN single point, 2 runs (16 atoms, 300 k-points, spin-polarised, light settings): 4.7 to 5.2 min each on 32 vCPUs (AMD EPYC).", "r²SCAN relaxation (16 atoms, 240 k-points, 7 steps): 60 s on 4 vCPUs (Intel Xeon Platinum 8375C).", "r²SCAN relaxation, 3 runs (16 atoms, 240 k-points): from 11 s (7 steps) to 36 s (spin-polarised, 10 steps) on 16 vCPUs (AMD EPYC), summing to 79 s.", "r²SCAN single point, 2 runs (16 atoms): 13 s (300 k-points, light settings) and 27 s (560 k-points) on 4 vCPUs (AMD EPYC).", "r²SCAN single point, 12 runs (16 atoms, spin-polarised): from 7 s (280 k-points, light settings) to 41 s (300 k-points, light settings) on 16 vCPUs, summing to 4.4 min.", "r²SCAN relaxation, 2 runs (16 atoms, 240 k-points, spin-polarised): 5.5 min (8 steps) and 5.7 min (7 steps) on 16 vCPUs (AMD EPYC).", "r²SCAN single point with band energies (16 atoms, 560 k-points, bands at 250 k-points, spin-polarised): 29 s on 16 vCPUs (AMD EPYC).", "Together these used 66 vCPU-hours."]}}